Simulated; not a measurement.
{"series": "The residual resistivity of TiSi2 (C54) with Re on sites of Ti", "what_changes": "their number", "about": "These values are gathered from the members' own records, and the series may have further members that aren't given here. A pair of members is compared in the methods that have both. The methods disagree on it if two put it in opposite orders, each by more than any stated margin, and it's otherwise too close to tell if one is within that margin. Signs are counted likewise. A percentage is null where the mean size is within the margin. Agreement between methods doesn't show that they're right.", "quantities": [{"quantity": "the residual resistivity, in µΩ·cm", "methods_and_checks": ["The Kubo–Greenwood formula on plane-wave DFT in VASP, with our own extrapolation from an added scattering rate η to none, in three random supercells of about 200 sites, with their atoms at rest after relaxations by a learned potential and then PBEsol. The cells' scatter leaves a value unsure by several per cent or more, in all the methods alike, so close members' order is unsure. We didn't calculate whether a crystal would hold so much disorder. We compared about 680 of our results with about 3 defects for each 100 sites, in PBEsol, with the dilute limit by another method and program, which they needn't match exactly. In hosts with ample carriers, about 530 defects with no spin gave a median of 0.99 times that limit, with four fifths between 0.78 and 1.22 times, and all between 0.3 and 2.5. Another 70 weak scatterers, whose limit is under 5 µΩ·cm, gave 0.8 to 2.3 times, and 34 that were run with spin 0.2 to 1.9. In semimetals and other hosts with few carriers, 46 gave 0.1 to 3.3 times. That leaves out the cases that we call unresolved and ten whose guests lay in another place, and no larger amount was compared. The functionals share these errors, so their spread is no bound on them. This method narrowly passed its lab check on crystals. r²SCAN (or PBEsol, for three with moments) was off by a factor of 1.32 on average, where our limit for passing is 1.35, against the measured residual resistivities of 21 crystals with 2 to 26% of vacancies or solutes. It gave 0.6 to 1.3 times the measured value, but 3.5 times for one nitride whose perfect crystal is unstable. It put in the right order all ten pairs that differ only in amount, and whose measured values differ by over 20%. None had interstitials or exchanged atoms, and none was of NiAl, TiN, Ru, Mo, Rh or Ir."], "members": [{"member": "2.9 for each 100 of all its sites, which is 9% of its Ti sites", "note": "In PBEsol and LDA a higher range of η moves the value by over 20%.", "r²SCAN": 42.5, "PBEsol": 42.0, "LDA": 41.6}, {"member": "11.9 for each 100 of all its sites, which is 36% of its Ti sites", "r²SCAN": 264.0, "PBEsol": 247.0, "LDA": 245.0}], "agreement": {"margin": 2.0, "all methods": {"on_each_member's_sign": {"agree": 2, "disagree": 0}, "on_each_pair's_order": {"agree": 1, "disagree": 0}}, "PBEsol against r²SCAN": {"on_each_member's_sign": {"agree": 2, "disagree": 0}, "on_each_pair's_order": {"agree": 1, "disagree": 0}, "mean_difference": -8.75, "mean_absolute_difference_as_percent_of_the_mean_size": 5.7, "mean_absolute_difference_in_changes_between_members_as_percent_of_their_mean_size": 7.4}, "LDA against r²SCAN": {"on_each_member's_sign": {"agree": 2, "disagree": 0}, "on_each_pair's_order": {"agree": 1, "disagree": 0}, "mean_difference": -9.95, "mean_absolute_difference_as_percent_of_the_mean_size": 6.5, "mean_absolute_difference_in_changes_between_members_as_percent_of_their_mean_size": 8.2}}}]}